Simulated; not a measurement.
{"formula": "LaMgAuTe3", "space_group": "P2_1/m", "property": "spin–orbit splittings at the band edges", "method": {"name": "r²SCAN with spin–orbit coupling", "program": "dft", "known_error": "In our tests on 11 semiconductors with no atom heavier than tellurium, r²SCAN's split-off energies were typically 5% under the measured ones (in Carrier and Wei, arXiv:cond-mat/0403409), while its gaps are usually too narrow, and its spin splittings have had only one test against measurement (Sakano et al., arXiv:1205.3005)."}, "notes": ["The bands, and so the gap, were made self-consistent with spin–orbit coupling, with no atom moved.", "The crystal has an inversion, which with time reversal keeps every level twofold, so no band's spins are split.", "Coordinates of k are in the reciprocal axes of the conventional cell.", "The remaining notes are on the crystal's structure and ground state.", "The ground state's two gaps alone don't show whether spin–orbit coupling has inverted the bands.", "Without spin–orbit coupling, a narrow gap in r²SCAN+rVV10 of a compound of Sb, Te, Hg or Tl can be too wide as well as too narrow."], "caution": "Some of these results are doubtful; see the notes after them.", "structure": {"cell": {"a": 8.29, "b": 4.287, "c": 9.812, "beta": 100.94}, "sites": [["La", "2e", 0.1874, 0.25, 0.267], ["Mg", "2e", 0.6606, 0.25, 0.1538], ["Au", "2e", 0.0791, 0.25, 0.5793], ["Te", "2e", 0.0931, 0.25, 0.8637], ["Te", "2e", 0.5826, 0.25, 0.8524], ["Te", "2e", 0.714, 0.25, 0.4707]], "relaxed_in": "r²SCAN+rVV10", "starting_structure": "a calculated one from the Alexandria database"}, "values": {"r²SCAN_gap_without_the_coupling_eV": 0.23, "r²SCAN_gap_with_the_coupling_eV": 0.13, "valence_top_at": "Γ", "conduction_bottom_at": "near k = (0, 0, 0.38)", "valence_spin_splitting_meV": 0, "valence_spin_splitting_coefficient_α_eV_Å": 0, "conduction_spin_splitting_meV": 0, "conduction_spin_splitting_coefficient_α_eV_Å": 0}, "ground_state": {"method": "r²SCAN+rVV10", "program": "dft", "energy_above_hull_meV_per_atom": 67, "magnetic_order": "none"}, "notes_on_the_results": {"notes": ["In so narrow a gap the coupling may have inverted the bands, which this calculation doesn't check.", "Without the coupling, the valence edge at Γ has three levels within 722 meV. With it, the second pair of levels there lies 341 meV lower than the first, and the third 899 meV lower. The closest fit to one threefold level has a split-off energy of 494 meV. That doesn't count as a value, since levels so far apart may be unrelated, and fit by chance.", "Without the coupling, the conduction edge isn't a threefold level that lies clear of the other bands, so it gets no split-off energy."]}, "run_times": {"this_property": ["r²SCAN single point, 2 runs (12 atoms): 9 s (30 k-points) and 27 s (120 k-points) on 4 vCPUs (AMD EPYC).", "r²SCAN single point with band energies (12 atoms, 72 k-points, bands at 120 k-points): 18 s on 16 vCPUs (AMD EPYC).", "r²SCAN single point with band energies, 3 runs (12 atoms, 72 k-points): from 15 s (bands at 10 k-points) to 24 s (bands at 12 k-points) on 4 vCPUs (AMD EPYC), summing to 58 s.", "r²SCAN+SOC single point with band energies (12 atoms, 48 k-points, with a search for the band edges over many further k-points): 16 s on 16 vCPUs (AMD EPYC).", "Together these used 15 vCPU-minutes."]}}